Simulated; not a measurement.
{"series": "Loss of NHMe2 from MCl5(NHMe2) as a neutral molecule, in the gas", "what_changes": "the central atom, M", "about": "These values are gathered from the members' own records, and the series may have further members that aren't given here. A pair of members is compared in the methods that have both. The methods disagree on it if two put it in opposite orders, each by more than any stated margin, and it's otherwise too close to tell if one is within that margin. Signs are counted likewise. A percentage is null where the mean size is within the margin. Agreement between methods doesn't show that they're right.", "quantities": [{"quantity": "the reaction's enthalpy at 298 K, in kJ/mol", "methods_and_checks": ["Single points, in Gaussian bases, on PBE0-D3(BJ) structures, with shared vibrational and spin–orbit terms. CCSD(T) is in a triple-zeta basis, with MP2's correction to quadruple zeta. A member may never have been made. The check that follows covers only the members that are marked as within it. On 25 measured binding enthalpies of neutral ligands (mostly CO on transition metals, and amines and ethers on group 13), ωB97M-V is off by a mean of 13 kJ/mol (12%), and misses the marks that were set beforehand."], "members": [{"member": "NbCl5(NHMe2)", "ωB97M-V": 118.9, "PBE0-D3(BJ)": 112.3, "r²SCAN-D4": 110.3, "ωB97M(2)": 124.3, "CCSD(T)": 124.8}, {"member": "TaCl5(NHMe2)", "ωB97M-V": 129.2, "PBE0-D3(BJ)": 121.3, "r²SCAN-D4": 118.4, "ωB97M(2)": 134.5, "CCSD(T)": 133.3}, {"member": "MoCl5(NHMe2)", "note": "It's within the check.", "ωB97M-V": 115.2, "PBE0-D3(BJ)": 111.2, "r²SCAN-D4": 109.8, "ωB97M(2)": 123.9, "CCSD(T)": 123.7}, {"member": "WCl5(NHMe2)", "note": "It's within the check. WCl5 has a degenerate ground state, whose spin–orbit lowering (about 13 kJ/mol to first order) is treated only roughly, and may be missed in part or wholly. Every method shares that error.", "ωB97M-V": 128.7, "PBE0-D3(BJ)": 123.5, "r²SCAN-D4": 121.1, "ωB97M(2)": 135.3, "CCSD(T)": 132.9}], "agreement": {"margin": 4.0, "all methods": {"on_each_member's_sign": {"agree": 4, "disagree": 0}, "on_each_pair's_order": {"agree": 4, "disagree": 0, "too_close_to_tell": 2}}, "PBE0-D3(BJ) against ωB97M-V": {"on_each_member's_sign": {"agree": 4, "disagree": 0}, "on_each_pair's_order": {"agree": 4, "disagree": 0, "too_close_to_tell": 2}, "mean_difference": -5.92, "mean_absolute_difference_as_percent_of_the_mean_size": 4.8, "mean_absolute_difference_in_changes_between_members_as_percent_of_their_mean_size": 25.3}, "r²SCAN-D4 against ωB97M-V": {"on_each_member's_sign": {"agree": 4, "disagree": 0}, "on_each_pair's_order": {"agree": 4, "disagree": 0, "too_close_to_tell": 2}, "mean_difference": -8.1, "mean_absolute_difference_as_percent_of_the_mean_size": 6.6, "mean_absolute_difference_in_changes_between_members_as_percent_of_their_mean_size": 33.2}, "ωB97M(2) against ωB97M-V": {"on_each_member's_sign": {"agree": 4, "disagree": 0}, "on_each_pair's_order": {"agree": 4, "disagree": 0, "too_close_to_tell": 2}, "mean_difference": 6.5, "mean_absolute_difference_as_percent_of_the_mean_size": 5.3, "mean_absolute_difference_in_changes_between_members_as_percent_of_their_mean_size": 22.0}, "CCSD(T) against ωB97M-V": {"on_each_member's_sign": {"agree": 4, "disagree": 0}, "on_each_pair's_order": {"agree": 4, "disagree": 0, "too_close_to_tell": 2}, "mean_difference": 5.68, "mean_absolute_difference_as_percent_of_the_mean_size": 4.6, "mean_absolute_difference_in_changes_between_members_as_percent_of_their_mean_size": 28.8}}}, {"quantity": "the length of the bond that breaks, in Å", "methods_and_checks": ["Relaxed in PBE0-D3(BJ), in the DFT code. On 33 measured gas-phase bond lengths, PBE0-D3(BJ) is off by a mean of 0.009 Å (0.5%), and passes the marks that were set beforehand."], "members": [{"member": "NbCl5(NHMe2)", "PBE0-D3(BJ)": 2.399}, {"member": "TaCl5(NHMe2)", "PBE0-D3(BJ)": 2.373}, {"member": "MoCl5(NHMe2)", "PBE0-D3(BJ)": 2.352}, {"member": "WCl5(NHMe2)", "PBE0-D3(BJ)": 2.31}]}]}